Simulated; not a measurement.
{"material": "amorphous Si₇₀Ti₂₁Al₉ oxide", "nominal_atomic_percent": {"Al": 3.05, "O": 66.16, "Si": 23.69, "Ti": 7.11}, "how_its_cells_were_made": "The learned potential PET-MAD-S 1.6 cooled 6 melts of about 100 atoms (starting temperature 3700 to 4500 K) at 80 to 98 K/ps, with its pressure corrected to DFT's, to 45% of their starting temperature, and then to 300 K in a few ps. VASP, in r²SCAN+rVV10 without spin, then relaxed each glass's atoms and volume at 0 K. Springs kept the hot anions from pairing. So fast a quench leaves more disorder than a real glass has, and the composition may really crystallise or unmix.", "cell": "Number 3 of 6. One cell's values scatter about the glass's.", "atoms_in_the_cell": {"Al": 4, "O": 66, "Si": 23, "Ti": 7}, "structure": {"method": "A learned potential's quench, last relaxed in r²SCAN+rVV10 by our DFT code.", "cubic_cell_side_angstrom": 11.217, "positions_angstrom": {"Al": [[10.39, 4.0, 7.72], [4.92, 4.83, 5.9], [9.24, 11.19, 6.14], [4.29, 2.02, 7.05]], "O": [[6.23, 10.57, 3.64], [9.89, 5.12, 1.43], [3.64, 7.4, 8.01], [1.78, 3.52, 10.12], [9.85, 0.02, 0.8], [7.96, 4.55, 7.38], [4.23, 7.87, 10.74], [5.99, 3.8, 4.41], [4.98, 9.71, 8.38], [1.08, 1.16, 9.01], [5.53, 3.37, 7.01], [1.8, 0.74, 6.37], [1.14, 1.98, 4.09], [6.56, 5.9, 2.93], [6.12, 6.01, 6.22], [2.07, 10.68, 1.59], [9.73, 2.33, 7.98], [8.34, 9.37, 10.79], [0.82, 5.73, 0.05], [7.18, 8.2, 3.94], [1.72, 5.79, 8.8], [7.71, 4.6, 0.02], [10.85, 8.09, 7.78], [3.05, 3.69, 2.5], [1.68, 8.72, 3.41], [8.61, 10.2, 4.9], [5.12, 1.87, 2.73], [6.36, 9.53, 6.08], [7.25, 7.0, 10.27], [0.23, 10.85, 3.54], [7.99, 0.58, 7.16], [8.21, 5.11, 4.84], [5.53, 7.98, 1.8], [2.82, 1.4, 11.06], [3.48, 2.16, 8.55], [9.85, 1.6, 2.91], [0.68, 3.19, 7.15], [9.83, 7.15, 10.92], [1.27, 6.06, 3.66], [10.31, 1.2, 5.45], [10.78, 9.9, 10.01], [1.94, 7.11, 6.4], [10.75, 7.72, 4.65], [2.88, 10.15, 10.4], [11.12, 7.41, 1.95], [5.36, 5.7, 0.34], [7.55, 0.86, 1.62], [8.78, 0.49, 9.69], [2.79, 11.15, 4.04], [3.33, 6.59, 1.73], [10.51, 5.35, 6.6], [8.07, 7.6, 1.53], [3.96, 5.09, 4.37], [10.65, 4.59, 9.33], [3.8, 9.27, 6.04], [3.5, 4.92, 6.94], [4.65, 10.99, 0.98], [9.27, 2.62, 0.64], [3.55, 2.29, 5.24], [2.1, 9.32, 8.04], [4.88, 0.47, 6.64], [7.93, 3.75, 2.54], [8.51, 7.12, 6.54], [10.55, 10.79, 7.32], [7.23, 2.47, 8.85], [6.07, 4.83, 9.19]], "Si": [[8.72, 4.05, 1.14], [5.05, 10.13, 6.78], [1.7, 10.31, 3.12], [10.95, 1.13, 3.97], [8.42, 1.44, 8.43], [7.21, 4.62, 3.68], [6.6, 5.53, 10.55], [7.13, 9.65, 4.66], [6.85, 7.45, 2.58], [7.7, 5.77, 6.25], [10.73, 6.35, 0.79], [2.31, 1.21, 4.94], [8.37, 7.8, 11.16], [3.12, 11.14, 0.44], [2.66, 6.08, 7.56], [2.31, 2.06, 9.66], [9.12, 1.26, 1.51], [0.56, 7.51, 3.43], [2.81, 8.39, 6.91], [0.91, 4.86, 9.88], [9.43, 10.56, 10.61], [4.6, 7.04, 0.85], [6.69, 3.79, 8.12]], "Ti": [[10.33, 7.06, 6.33], [5.91, 0.36, 2.19], [0.21, 9.63, 8.37], [3.73, 8.95, 9.41], [0.37, 1.5, 7.34], [2.81, 5.43, 3.01], [4.32, 3.14, 3.66]]}}, "density": {"method": "The volume that VASP's r²SCAN+rVV10 gave after the learned potential's quench.", "known_error": "It was 4% from the measured density (root mean square) in 45 oxide glasses and dense films.", "g_per_cm3": 2.52}, "thermal_conductivity": {"method": "Calculated by the harmonic theory of Allen and Feldman, in r²SCAN+rVV10 without spin, by our plane-wave PAW DFT code. That relaxed the cell's atoms again at its volume, to 0.003 eV/Å, and found its force constants by perturbation theory, at 500 eV and Γ. They were interpolated to 4×4×4 wavevectors, with the long-ranged forces of the Born charges. A mode's diffusivity sums its couplings to the others by the heat flux, and we gave that sum's delta function a Gaussian's standard deviation of 1.4 meV, which is four spacings of the lower half of the modes. The modes have Bose–Einstein statistics, and the structure is frozen at every temperature. Anharmonicity, the long free paths of sound waves, any electrons' heat and a film's interfaces are left out.", "known_error": "It usually reads low, and it failed its check on films. For about 55 bulk oxide glasses at room temperature, it gave a median 0.8 of the measured value, and 0.65 to 1.1 for eight in ten. About a quarter of those were measured as diffusivities, which we multiplied by our own heat capacities. For 19 oxide and nitride films the median was 0.8 too, but that range was 0.5 to 1.6, and it predicted the changes between one laboratory's films no better than assuming none. In–Zn and In–Ga–Zn oxides read 0.45 to 0.75, and no oxide of Hf or Zr could be checked. Other temperatures are nearly unchecked, and the cold values can be much lower still, as Si₃N₄'s was at 100 K.", "at_300_k_w_per_m_k": 0.897, "along_x_y_and_z_at_300_k_w_per_m_k": [0.772, 0.975, 0.943], "by_temperature_w_per_m_k": {"100 K": 0.457, "150 K": 0.628, "200 K": 0.746, "250 K": 0.832, "300 K": 0.897, "400 K": 0.986, "500 K": 1.04, "600 K": 1.08}}, "dielectric_response": {"method": "Perturbation theory in r²SCAN+rVV10 by our DFT code, on a shifted 2×2×2 mesh, with the ions' part from the harmonic modes at Γ. One soft mode can dominate that part in a cell.", "known_error": "These weren't themselves checked against measurements. In 356 oxide cells both constants were a median 2% above those of a method in VASP, whose static constant erred by about 25% against measured oxides. That one was 1.6 to 1.8 times too high for five of nine films with much La or Zr, and only 0.4 to 0.6 of the four highest measured constants, those of Nb₂O₅, SrTa₂O₆, LaLuO₃ and a bismuth borate.", "electronic_dielectric_constant": 2.59, "static_dielectric_constant": 5.37, "mean_born_charges_e": {"Al": 2.83, "O": -1.76, "Si": 3.36, "Ti": 3.96}}, "run_times": ["r²SCAN+rVV10 relaxation, perturbation theory with a field and Allen–Feldman sums in our DFT code (100 atoms): 474 s on 16 vCPUs (AMD EPYC)."]}